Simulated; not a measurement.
{"formula": "C4H7LiO2", "space_group": "P2_1/c", "property": "large polarons", "method": {"name": "r²SCAN+rVV10, by Fröhlich's model and Feynman's solution of it, from the band masses, the Born charges and the vibrations at Γ, with the response to a field in r²SCAN", "program": "dft", "known_error": "In our tests on six simple semiconductors and halides, the electrons' coupling lay within 20% of the value that follows from measurements in five (listed by Devreese, arXiv:cond-mat/0004497) and was half of it in CuCl (whose measured phonon we took from memory), and holes, edges of d or f bands and compounds of Pb, Bi or Po weren't tested."}, "notes": ["Masses are in electron masses, at the polar phonons' energy from each band edge, and α is the Fröhlich coupling. The model leaves out short-range forces, which can trap a carrier whatever its α.", "Here k is in the reciprocal vectors of the cell that is given.", "The remaining notes are on the crystal's structure and ground state.", "The gap in r²SCAN+rVV10 is typically 20 to 30% too narrow, by our tests."], "caution": "Some of these results are doubtful; see the notes after them.", "values": {"electron_frohlich_coupling": 3.6, "electron_polaron_binding_meV": 203, "electron_polaron_mass_m_e": 10, "hole_frohlich_coupling": null, "hole_polaron_binding_meV": null, "hole_polaron_mass_m_e": null, "mean_longitudinal_polar_phonon_meV": 54}, "structure": {"cell": {"a": 11.589, "b": 4.889, "c": 8.596, "beta": 93.14}, "sites": [["Li", "4e", 0.0013, 0.0983, 0.1442], ["H", "4e", 0.1632, 0.139, 0.3812], ["H", "4e", 0.2428, 0.2297, 0.5506], ["H", "4e", 0.272, 0.7019, 0.363], ["H", "4e", 0.3504, 0.7248, 0.038], ["H", "4e", 0.3537, 0.1225, 0.2408], ["H", "4e", 0.4304, 0.2017, 0.4178], ["H", "4e", 0.4667, 0.5934, 0.8126], ["C", "4e", 0.1207, 0.5891, 0.0781], ["C", "4e", 0.2097, 0.0528, 0.4847], ["C", "4e", 0.3075, 0.6301, 0.9348], ["C", "4e", 0.3947, 0.0332, 0.3466], ["O", "4e", 0.0714, 0.048, 0.6805], ["O", "4e", 0.0971, 0.6639, 0.5486]], "relaxed_in": "r²SCAN+rVV10", "starting_structure": "a measured one from the Crystallography Open Database"}, "ground_state": {"method": "r²SCAN+rVV10", "program": "dft", "energy_above_hull_meV_per_atom": 56, "magnetic_order": "none"}, "notes_on_the_results": {"notes": ["ε∞ is 2.29 and ε₀ is 3.02, and 1/ε∞ − 1/ε₀, as a mean over directions, is 0.107. The longitudinal polar modes that screen most lie between 10 and 196 meV. One mean stands for them only roughly.", "Electrons, at Γ: the conductivity mass is 3.4, and α uses ⟨√m⟩² = 4.0. Summed over the polar modes, α is 3.60, and with a mean phonon of 54 meV the length √(ħ/2mω) is 4.2 Å. The polaron is bound by 203 meV, and its mass is 10. With the band's anisotropy, the coupling adds to the polaron's mass, to first order, as α = 4.73 would in a round band. By direction and band, the masses run from about 2.0 to 30 or more, so one mass stands for them only roughly. So heavy a carrier, with so short a length, may really be a small polaron, which this model doesn't describe.", "Holes, at the zone-boundary point k = (0.5, 0, 0): the conductivity mass is 23, and α uses ⟨√m⟩² = 15. Summed over the polar modes, α is 7.22, and with a mean phonon of 54 meV the length √(ħ/2mω) is 2.2 Å. The polaron is bound by 452 meV, and its mass is 450. By direction and band, the masses run from about 6.5 to 25 or more, so one mass stands for them only roughly. The polaron's binding and mass are unsure, since so strongly coupled a carrier may well trap itself and hop, which a large polaron's model doesn't describe. Many carriers would lie further from the edge than the band was followed, so the conductivity mass and the polaron's mass are rough. None of these numbers for the holes counts as a value, since in r²SCAN+rVV10 another valley at a point near k = (0.34, 0.41, −0.31), or a flat stretch of the band, lies within 0.05 eV of their edge, and the model leaves that out.", "Each band within 0.12 eV of an edge is calculated out to 0.4 Å⁻¹ from it, and interpolated smoothly between the calculated directions. The conductivity mass is from the carriers' mean squared speed in those bands, by Boltzmann's weights. Their kT is set to two fifths of the phonons' energy, so that a parabolic band's current would be carried at that energy.", "For the coupling and the range of masses, a band is taken as a parabola in each direction, which understates α and the polaron's mass where it flattens further out. Where it doesn't reach the phonons' energy, the parabola is fitted where it comes nearest to that, and is rough. In the coupling, a split-off band counts by its Boltzmann factor at 300 K, or is left out if it's over 0.04 eV away and flat in some direction. A polaron's mass is the conductivity mass times the factor that Feynman's whole solution gives for the ellipsoid that best fits its band.", "The lowest vibration at Γ, at 43 cm⁻¹, is too near zero to tell whether the crystal would distort.", "The remaining notes are on the crystal's structure and ground state.", "Its volume ends 5% smaller than in the measured structure from which it began. The calculation leaves out thermal and zero-point expansion."]}, "run_times": {"this_property": ["r²SCAN+rVV10 finite-difference Γ-point phonons with their ground state (56 atoms, 24 k-points): 11 min on 16 vCPUs (Intel Xeon).", "r²SCAN DFPT permittivity and Born charges with their ground state (56 atoms, 24 k-points, further k-points of its own for the field's response): 18 s on 16 vCPUs (Intel Xeon).", "r²SCAN+rVV10 single point with band energies, 5 runs (56 atoms, 24 k-points): from 5 s (bands at 15 k-points) to 27 s (bands at 105 k-points) on 16 vCPUs, summing to 65 s.", "Together these used 3.2 vCPU-hours."]}}